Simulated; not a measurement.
{"material": "amorphous Al₀.₈Si₀.₂O₀.₃₆N₀.₈₃ on InAlAs₂", "family": "amorphous insulators on silicon, germanium and other cubic channels", "design": {"channel": "InAlAs2", "host": "Al", "guest": "Si", "share": 0.2, "nitrogen": 0.7}, "what": "one cell of amorphous Al₀.₈Si₀.₂O₀.₃₆N₀.₈₃", "formula": "Al48N50O21Si12", "method": "Quenched from the melt with the learned potential PET-MAD, which also gave the vibrations, and relaxed with its cell in r²SCAN (our DFT code). The gap with vibrations is from one snapshot, so its difference from the gap at rest is noisy. A gap is at Γ. It passes over one filled level for every 20 anions, and up to as many empty ones that are spread over fewer than ten atoms. Our DFT code is version 0.2.0, and VASP is version 6.6.1, in our patched build r10. PET-MAD gives forces in two ways, as the gradient of its energy and by a quicker direct prediction, which needn't agree with it. This cell was quenched with the gradient, and the glasses in the method's own check against measurements with the direct forces. The optical permittivity is from r²SCAN in VASP.", "check_against_measurements": {"summary": "This method failed its check, against internal photoemission from one group on 12 channels and photoemission from seven groups on silicon. Between channels, a change in the insulator's conduction edge over the channel's valence edge was 0.68 eV off (root mean square), where 0.5 was allowed and predicting no change gives 0.70. A change of insulator was 0.69 eV off for electrons, against 0.64, and 0.87 for holes, against 0.92. Without silica, both were about twice as far off as predicting no change. Against internal photoemission, the conduction edges of insulators other than silica lay 0.5 eV too low on silicon, on average, and 0.5 eV too high on germanium. Barriers for holes were 0.7 eV too high on average, and Al₂O₃'s and HfO₂'s on silicon 0.9 to 2.3 eV too high. Nine of the alloy channels weren't compared, SiGe among them. The channel's gap, which the barrier for electrons subtracts, is unchecked, as are the density, the permittivity and the bonds.", "properties": {}}, "caveats": ["By our own rule, a cell is partly crystallised if its cations' strongest Bragg peak is over half a perfect crystal's. Glassy ones have 0.15 to 0.4 of it, and some lie between.", "The hybrid's gaps of these glasses can miss those of real films by about 2 eV either way. Silica's is 9.9 eV against a measured 8.9 (Afanas'ev and Stesmans, 2000)."], "quench_ps": 13.8, "partly_crystallised": false, "density_g_cm3": 3.093, "optical_permittivity_zz": 3.824, "gap_ev": {"r2scan": 3.51, "hse06": 4.313, "dielectric_dependent_pbe0": 5.145, "dielectric_dependent_pbe0_with_vibrations": 4.782}, "cations": {"Al": {"anions_around": 4.25, "median_bond_angstrom": 1.887}, "Si": {"anions_around": 4.0, "median_bond_angstrom": 1.719}}, "largest_force_left_ev_angstrom": 0.024, "structure_from_learned_potential": {"lattice_angstrom": [[11.279, 0.0, 0.0], [0.0, 11.279, 0.0], [0.0, 0.0, 11.279]], "sites_fractional": [["O", 0.5679, 0.8871, 0.7292], ["Al", 0.9261, 0.2104, 0.0717], ["Al", 0.4515, 0.8442, 0.2696], ["Si", 0.752, 0.0315, 0.0593], ["N", 0.3301, 0.4211, 0.8631], ["N", 0.9372, 0.3562, 0.9913], ["N", 0.8139, 0.3627, 0.434], ["N", 0.3337, 0.8088, 0.5858], ["Al", 0.7958, 0.0312, 0.8347], ["N", 0.1069, 0.822, 0.4494], ["Al", 0.963, 0.3176, 0.3646], ["N", 0.7095, 0.3515, 0.164], ["N", 0.5568, 0.4218, 0.3709], ["Al", 0.6381, 0.6316, 0.5954], ["N", 0.2992, 0.9844, 0.7344], ["N", 0.0384, 0.9952, 0.6211], ["Si", 0.2523, 0.8748, 0.4736], ["Si", 0.2046, 0.3594, 0.238], ["Al", 0.8272, 0.1088, 0.3043], ["O", 0.7424, 0.5057, 0.605], ["O", 0.952, 0.5502, 0.7596], ["O", 0.2335, 0.1806, 0.8904], ["Al", 0.5061, 0.4082, 0.5269], ["O", 0.5133, 0.4683, 0.0761], ["O", 0.899, 0.7198, 0.8995], ["Al", 0.1233, 0.7472, 0.9591], ["N", 0.7459, 0.5323, 0.9637], ["N", 0.4345, 0.8545, 0.1075], ["Al", 0.6373, 0.7935, 0.8433], ["Al", 0.6044, 0.8488, 0.0883], ["Al", 0.1937, 0.1912, 0.0463], ["Al", 0.0152, 0.8692, 0.7196], ["N", 0.7063, 0.6807, 0.7416], ["Si", 0.3442, 0.9502, 0.0389], ["Al", 0.8685, 0.6802, 0.748], ["N", 0.921, 0.0828, 0.437], ["Al", 0.7106, 0.801, 0.3761], ["Al", 0.5427, 0.5839, 0.379], ["N", 0.5773, 0.2735, 0.9581], ["Al", 0.4774, 0.3479, 0.8496], ["O", 0.3376, 0.6143, 0.0725], ["N", 0.4806, 0.5726, 0.5659], ["Al", 0.6872, 0.3251, 0.3265], ["Al", 0.3253, 0.6372, 0.5623], ["Al", 0.2716, 0.4859, 0.0004], ["N", 0.131, 0.5733, 0.9525], ["N", 0.1913, 0.3571, 0.0817], ["Si", 0.5545, 0.1197, 0.2216], ["N", 0.4154, 0.0348, 0.9365], ["Al", 0.8097, 0.5287, 0.4543], ["O", 0.2705, 0.8406, 0.9573], ["O", 0.2255, 0.5878, 0.4602], ["N", 0.1486, 0.6753, 0.2325], ["Al", 0.8153, 0.4334, 0.0778], ["N", 0.5132, 0.0636, 0.5789], ["Al", 0.6554, 0.9767, 0.6243], ["Al", 0.913, 0.8669, 0.21], ["Al", 0.0493, 0.4594, 0.0517], ["Al", 0.8448, 0.6453, 0.0282], ["Al", 0.1164, 0.5709, 0.7825], ["N", 0.4153, 0.2151, 0.7561], ["Al", 0.7074, 0.5066, 0.7957], ["O", 0.3819, 0.7066, 0.8289], ["O", 0.8283, 0.7768, 0.1087], ["N", 0.6069, 0.0468, 0.0954], ["O", 0.9108, 0.2311, 0.239], ["N", 0.1933, 0.2127, 0.6459], ["O", 0.7977, 0.038, 0.664], ["N", 0.6655, 0.1511, 0.3315], ["Al", 0.5748, 0.0386, 0.4245], ["Al", 0.4339, 0.932, 0.6456], ["N", 0.041, 0.8648, 0.0437], ["N", 0.0535, 0.121, 0.0661], ["Si", 0.4804, 0.2093, 0.6139], ["N", 0.3932, 0.2856, 0.5037], ["Al", 0.3074, 0.6066, 0.2369], ["N", 0.9629, 0.5885, 0.4256], ["O", 0.6188, 0.8244, 0.2463], ["N", 0.7876, 0.3562, 0.7754], ["N", 0.0873, 0.38, 0.7604], ["N", 0.5718, 0.7241, 0.9769], ["N", 0.8346, 0.004, 0.179], ["N", 0.2954, 0.8612, 0.3277], ["N", 0.2513, 0.0337, 0.1239], ["O", 0.9361, 0.2181, 0.6419], ["Al", 0.4045, 0.7338, 0.993], ["N", 0.6591, 0.9109, 0.479], ["Al", 0.7536, 0.3434, 0.6071], ["N", 0.5456, 0.4973, 0.8205], ["Al", 0.5549, 0.1085, 0.9491], ["Al", 0.896, 0.8607, 0.9664], ["Si", 0.5725, 0.3389, 0.1008], ["N", 0.7319, 0.9139, 0.948], ["N", 0.3167, 0.4506, 0.2728], ["Al", 0.5864, 0.561, 0.976], ["N", 0.2244, 0.0321, 0.4669], ["N", 0.0664, 0.9335, 0.2591], ["O", 0.9251, 0.7679, 0.6289], ["O", 0.6525, 0.1075, 0.8171], ["N", 0.8125, 0.141, 0.9692], ["Si", 0.0654, 0.2936, 0.6369], ["Al", 0.4184, 0.3338, 0.319], ["Al", 0.1066, 0.4941, 0.4416], ["N", 0.6876, 0.6471, 0.4324], ["Al", 0.9655, 0.7437, 0.4746], ["N", 0.5979, 0.3028, 0.6134], ["Al", 0.72, 0.2471, 0.8763], ["Al", 0.0145, 0.5797, 0.2591], ["Al", 0.2371, 0.307, 0.7854], ["N", 0.4625, 0.0258, 0.3033], ["N", 0.0817, 0.3405, 0.4943], ["N", 0.9263, 0.5493, 0.1297], ["Al", 0.9378, 0.3995, 0.8301], ["Al", 0.0565, 0.9881, 0.4258], ["Si", 0.1548, 0.8082, 0.2965], ["N", 0.0721, 0.4249, 0.2848], ["Al", 0.1882, 0.0549, 0.6299], ["N", 0.4848, 0.2493, 0.189], ["Al", 0.2352, 0.245, 0.4781], ["Si", 0.3415, 0.1004, 0.8262], ["Si", 0.9187, 0.0819, 0.5868], ["N", 0.2457, 0.2256, 0.3086], ["Al", 0.2966, 0.0607, 0.2974], ["Al", 0.3953, 0.5539, 0.7767], ["O", 0.9257, 0.9397, 0.8288], ["O", 0.2573, 0.5733, 0.6929], ["Si", 0.0963, 0.9896, 0.1152], ["Al", 0.2718, 0.8146, 0.7747], ["O", 0.8714, 0.8094, 0.3565], ["O", 0.4401, 0.6759, 0.3031], ["N", 0.1192, 0.7612, 0.7881]]}, "structure_after_r2scan": {"lattice_angstrom": [[11.454, -0.102, 0.014], [-0.102, 11.273, 0.026], [0.014, 0.026, 11.097]], "sites_fractional": [["O", 0.5648, 0.8868, 0.7337], ["Al", 0.9276, 0.2092, 0.0706], ["Al", 0.4482, 0.8443, 0.2715], ["Si", 0.7512, 0.03, 0.06], ["N", 0.3329, 0.4203, 0.8651], ["N", 0.9359, 0.3547, 0.988], ["N", 0.8121, 0.364, 0.4365], ["N", 0.3332, 0.8081, 0.5856], ["Al", 0.7997, 0.0283, 0.8357], ["N", 0.1057, 0.8195, 0.4493], ["Al", 0.9615, 0.3205, 0.3654], ["N", 0.7092, 0.3497, 0.1634], ["N", 0.5572, 0.4236, 0.3679], ["Al", 0.6373, 0.6352, 0.5954], ["N", 0.2991, 0.9855, 0.7328], ["N", 0.0411, 0.9934, 0.6183], ["Si", 0.2502, 0.8718, 0.4725], ["Si", 0.2033, 0.3603, 0.2385], ["Al", 0.8256, 0.1119, 0.3071], ["O", 0.7376, 0.5091, 0.6062], ["O", 0.9531, 0.549, 0.755], ["O", 0.2337, 0.1794, 0.8914], ["Al", 0.5061, 0.4103, 0.5258], ["O", 0.5174, 0.4664, 0.0759], ["O", 0.9021, 0.7186, 0.8998], ["Al", 0.1256, 0.7458, 0.9563], ["N", 0.7458, 0.5334, 0.9631], ["N", 0.4328, 0.856, 0.107], ["Al", 0.6392, 0.7931, 0.8443], ["Al", 0.5979, 0.8533, 0.0888], ["Al", 0.1913, 0.1904, 0.0483], ["Al", 0.0178, 0.8677, 0.7213], ["N", 0.7081, 0.6832, 0.7418], ["Si", 0.3422, 0.9497, 0.0387], ["Al", 0.8685, 0.6778, 0.7488], ["N", 0.9241, 0.0837, 0.4369], ["Al", 0.7064, 0.8049, 0.3811], ["Al", 0.5415, 0.5857, 0.3792], ["N", 0.5805, 0.2719, 0.9545], ["Al", 0.4784, 0.3491, 0.85], ["O", 0.3383, 0.6128, 0.0733], ["N", 0.4816, 0.5756, 0.56], ["Al", 0.685, 0.3255, 0.3273], ["Al", 0.3273, 0.6365, 0.5597], ["Al", 0.2688, 0.4866, 0.0003], ["N", 0.1318, 0.5721, 0.9518], ["N", 0.1879, 0.3564, 0.0804], ["Si", 0.5542, 0.1186, 0.2219], ["N", 0.4141, 0.0377, 0.9376], ["Al", 0.8074, 0.5318, 0.4534], ["O", 0.2736, 0.8392, 0.9549], ["O", 0.2254, 0.5886, 0.4578], ["N", 0.148, 0.6732, 0.2284], ["Al", 0.8156, 0.4304, 0.0752], ["N", 0.5117, 0.0658, 0.5814], ["Al", 0.6521, 0.9846, 0.633], ["Al", 0.9067, 0.8718, 0.2219], ["Al", 0.0481, 0.4573, 0.05], ["Al", 0.8472, 0.6443, 0.0305], ["Al", 0.1174, 0.5698, 0.7799], ["N", 0.4137, 0.2176, 0.7562], ["Al", 0.7066, 0.5057, 0.7934], ["O", 0.3834, 0.7066, 0.8278], ["O", 0.8451, 0.7759, 0.1133], ["N", 0.6068, 0.0445, 0.094], ["O", 0.9082, 0.2346, 0.2388], ["N", 0.1949, 0.214, 0.6444], ["O", 0.8001, 0.0372, 0.6638], ["N", 0.6643, 0.15, 0.3331], ["Al", 0.5731, 0.0364, 0.4269], ["Al", 0.4344, 0.9314, 0.6463], ["N", 0.0512, 0.8689, 0.0297], ["N", 0.0524, 0.1206, 0.0692], ["Si", 0.478, 0.2111, 0.613], ["N", 0.3933, 0.2876, 0.5017], ["Al", 0.3054, 0.6073, 0.2397], ["N", 0.9615, 0.5888, 0.425], ["O", 0.616, 0.8269, 0.2484], ["N", 0.7878, 0.3558, 0.7714], ["N", 0.0897, 0.3807, 0.7625], ["N", 0.5706, 0.7255, 0.9797], ["N", 0.8305, 0.0052, 0.1827], ["N", 0.2917, 0.8573, 0.3246], ["N", 0.2493, 0.0329, 0.124], ["O", 0.9453, 0.2121, 0.6506], ["Al", 0.405, 0.7337, 0.9927], ["N", 0.6527, 0.911, 0.487], ["Al", 0.7475, 0.3478, 0.6044], ["N", 0.546, 0.4994, 0.8186], ["Al", 0.5543, 0.1075, 0.9462], ["Al", 0.9021, 0.8593, 0.969], ["Si", 0.5752, 0.3378, 0.0991], ["N", 0.7366, 0.9106, 0.9521], ["N", 0.3167, 0.4503, 0.2727], ["Al", 0.5884, 0.563, 0.9762], ["N", 0.2253, 0.028, 0.4644], ["N", 0.0623, 0.9286, 0.2567], ["O", 0.9261, 0.7679, 0.6308], ["O", 0.6545, 0.1013, 0.8141], ["N", 0.8124, 0.1405, 0.9684], ["Si", 0.0683, 0.2924, 0.6393], ["Al", 0.4187, 0.3352, 0.3166], ["Al", 0.1047, 0.4971, 0.4425], ["N", 0.6874, 0.6479, 0.4301], ["Al", 0.9641, 0.7438, 0.4765], ["N", 0.5953, 0.3044, 0.612], ["Al", 0.7214, 0.244, 0.8724], ["Al", 0.0145, 0.5791, 0.2566], ["Al", 0.2384, 0.3078, 0.7868], ["N", 0.4608, 0.0244, 0.3049], ["N", 0.0797, 0.3427, 0.4954], ["N", 0.9258, 0.5444, 0.1288], ["Al", 0.9376, 0.3987, 0.8254], ["Al", 0.057, 0.9864, 0.4268], ["Si", 0.1516, 0.8055, 0.2939], ["N", 0.0733, 0.4263, 0.2852], ["Al", 0.1902, 0.0552, 0.6274], ["N", 0.4865, 0.2475, 0.1883], ["Al", 0.2352, 0.2527, 0.4778], ["Si", 0.3404, 0.1016, 0.8262], ["Si", 0.9228, 0.0799, 0.5892], ["N", 0.2434, 0.2258, 0.3087], ["Al", 0.2963, 0.0615, 0.2991], ["Al", 0.3961, 0.554, 0.7786], ["O", 0.9266, 0.9397, 0.8281], ["O", 0.2607, 0.5711, 0.6927], ["Si", 0.0965, 0.9874, 0.1117], ["Al", 0.2736, 0.8125, 0.772], ["O", 0.8664, 0.8143, 0.3674], ["O", 0.4383, 0.6772, 0.3053], ["N", 0.1225, 0.758, 0.7831]]}, "run_times": ["r²SCAN and HSE06 on the channel's crystal in our DFT code (8 atoms): 322 s on 16 vCPUs (Intel Xeon).", "melt and quench of the insulator on the channel with PET-MAD, 10 runs (285 atoms): 717 to 1,866 s each on 16 vCPUs (AMD EPYC, Intel Xeon).", "r²SCAN relaxation of the stack in our DFT code, 10 runs (285 atoms): 189 to 485 s each on 16 vCPUs (AMD EPYC, Intel Xeon).", "melt, quench and vibrations of the glass with PET-MAD, on its energy's gradient, 6 runs (131 atoms): 5,900 to 5,985 s each on 4 vCPUs (AMD EPYC).", "r²SCAN relaxation of the glass in our DFT code, 6 runs (131 atoms): 82 to 400 s each on 16 vCPUs (AMD EPYC, Intel Xeon).", "levels of the glass in our DFT code, once with HSE06 and twice with dielectric-dependent PBE0, 6 runs (131 atoms): 157 to 368 s each on 16 vCPUs (AMD EPYC, Intel Xeon)."]}